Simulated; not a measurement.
{"series": "The ions of VOFₙ, in the gas", "what_changes": "the number of F ligands, n", "about": "These values are gathered from the members' own records, and the series may have further members that aren't given here. A pair of members is compared in the methods that have both. The methods disagree on it if two put it in opposite orders, each by more than any stated margin, and it's otherwise too close to tell if one is within that margin. Signs are counted likewise. A percentage is null where the mean size is within the margin. Agreement between methods doesn't show that they're right.", "quantities": [{"quantity": "the vertical ionisation energy, in eV", "methods_and_checks": ["Single points in PySCF, in a triple-zeta basis with diffuse functions (quadruple zeta for CCSD(T)), on ωB97X-D3(BJ) structures, with a shared spin–orbit shift and, unless the value is vertical, zero-point energy. A member may never have been made. The check that follows covers only the members that are marked as within it. On 24 measured vertical ionisation energies of transition metals' compounds (d⁰ and d¹⁰ halides and oxides, metallocenes and two carbonyls), ωB97M-V is off by a mean of 0.22 eV (2.3%), which passes the limit of 5% that was set beforehand, as do its trends."], "members": [{"member": "VO", "note": "In the reference determinant of B2GP-PLYP-D3(BJ), VO⁺ at the neutral's structure is a mixture of spins (⟨S²⟩ is 2.20, against 2.00 for a pure triplet), which makes B2GP-PLYP-D3(BJ) less sure.", "ωB97M-V": 7.25, "PBE0-D3(BJ)": 7.5, "r²SCAN-D4": 7.61, "B2GP-PLYP-D3(BJ)": 7.26, "CCSD(T)": 7.27}, {"member": "VOF", "note": "In the reference determinant of CCSD(T), VOF⁺ at the neutral's structure is a mixture of spins (⟨S²⟩ is 0.92, against 0.75 for a pure doublet), which makes CCSD(T) and B2GP-PLYP-D3(BJ) less sure.", "ωB97M-V": 9.53, "PBE0-D3(BJ)": 9.51, "r²SCAN-D4": 9.11, "B2GP-PLYP-D3(BJ)": 9.64, "CCSD(T)": 9.23}, {"member": "VOF2", "note": "ωB97M-V is 0.38 eV from CCSD(T) for this value, so the main value is unsure. CCSD(T) is unsure, since its triples move it by 0.84 eV for this value.", "ωB97M-V": 10.92, "PBE0-D3(BJ)": 10.84, "r²SCAN-D4": 10.39, "B2GP-PLYP-D3(BJ)": 10.08, "CCSD(T)": 10.54}, {"member": "VOF3", "ωB97M-V": 13.95, "PBE0-D3(BJ)": 13.77, "r²SCAN-D4": 13.49, "B2GP-PLYP-D3(BJ)": 14.45, "CCSD(T)": 14.29}], "agreement": {"margin": 0.05, "all methods": {"on_each_member's_sign": {"agree": 4, "disagree": 0}, "on_each_pair's_order": {"agree": 6, "disagree": 0}}, "PBE0-D3(BJ) against ωB97M-V": {"on_each_member's_sign": {"agree": 4, "disagree": 0}, "on_each_pair's_order": {"agree": 6, "disagree": 0}, "mean_difference": -0.0075, "mean_absolute_difference_as_percent_of_the_mean_size": 1.3, "mean_absolute_difference_in_changes_between_members_as_percent_of_their_mean_size": 6.3}, "r²SCAN-D4 against ωB97M-V": {"on_each_member's_sign": {"agree": 4, "disagree": 0}, "on_each_pair's_order": {"agree": 6, "disagree": 0}, "mean_difference": -0.262, "mean_absolute_difference_as_percent_of_the_mean_size": 4.2, "mean_absolute_difference_in_changes_between_members_as_percent_of_their_mean_size": 12.6}, "B2GP-PLYP-D3(BJ) against ωB97M-V": {"on_each_member's_sign": {"agree": 4, "disagree": 0}, "on_each_pair's_order": {"agree": 6, "disagree": 0}, "mean_difference": -0.055, "mean_absolute_difference_as_percent_of_the_mean_size": 3.5, "mean_absolute_difference_in_changes_between_members_as_percent_of_their_mean_size": 19.2}, "CCSD(T) against ωB97M-V": {"on_each_member's_sign": {"agree": 4, "disagree": 0}, "on_each_pair's_order": {"agree": 6, "disagree": 0}, "mean_difference": -0.08, "mean_absolute_difference_as_percent_of_the_mean_size": 2.5, "mean_absolute_difference_in_changes_between_members_as_percent_of_their_mean_size": 11.5}}}, {"quantity": "the adiabatic ionisation energy, in eV", "methods_and_checks": ["Single points in PySCF, in a triple-zeta basis with diffuse functions (quadruple zeta for CCSD(T)), on ωB97X-D3(BJ) structures, with a shared spin–orbit shift and, unless the value is vertical, zero-point energy. A member may never have been made. Each ion has the lowest form that any start reached. Other isomers weren't searched for, and may lie lower. The check that follows covers only the members that are marked as within it. On 23 measured adiabatic ionisation energies of transition metals' compounds (small oxides, carbonyls, Cp compounds and three monofluorides), ωB97M-V is off by a mean of 0.22 eV (2.9%), which passes the limit of 5% that was set beforehand, as do its trends."], "members": [{"member": "VO", "note": "It's within the check.", "ωB97M-V": 7.2, "PBE0-D3(BJ)": 7.46, "r²SCAN-D4": 7.6, "B2GP-PLYP-D3(BJ)": 7.22, "CCSD(T)": 7.28}, {"member": "VOF", "ωB97M-V": 8.87, "PBE0-D3(BJ)": 8.85, "r²SCAN-D4": 8.49, "B2GP-PLYP-D3(BJ)": 8.57, "CCSD(T)": 8.64}, {"member": "VOF2", "note": "CCSD(T) is unsure, since its triples move it by 0.67 eV for this value.", "ωB97M-V": 10.5, "PBE0-D3(BJ)": 10.4, "r²SCAN-D4": 10.02, "B2GP-PLYP-D3(BJ)": 9.84, "CCSD(T)": 10.21}, {"member": "VOF3", "ωB97M-V": 13.01, "PBE0-D3(BJ)": 12.87, "r²SCAN-D4": 12.67, "B2GP-PLYP-D3(BJ)": 13.46, "CCSD(T)": 13.33}], "agreement": {"margin": 0.05, "all methods": {"on_each_member's_sign": {"agree": 4, "disagree": 0}, "on_each_pair's_order": {"agree": 6, "disagree": 0}}, "PBE0-D3(BJ) against ωB97M-V": {"on_each_member's_sign": {"agree": 4, "disagree": 0}, "on_each_pair's_order": {"agree": 6, "disagree": 0}, "mean_difference": 0.0, "mean_absolute_difference_as_percent_of_the_mean_size": 1.3, "mean_absolute_difference_in_changes_between_members_as_percent_of_their_mean_size": 6.7}, "r²SCAN-D4 against ωB97M-V": {"on_each_member's_sign": {"agree": 4, "disagree": 0}, "on_each_pair's_order": {"agree": 6, "disagree": 0}, "mean_difference": -0.2, "mean_absolute_difference_as_percent_of_the_mean_size": 4.0, "mean_absolute_difference_in_changes_between_members_as_percent_of_their_mean_size": 14.1}, "B2GP-PLYP-D3(BJ) against ωB97M-V": {"on_each_member's_sign": {"agree": 4, "disagree": 0}, "on_each_pair's_order": {"agree": 6, "disagree": 0}, "mean_difference": -0.122, "mean_absolute_difference_as_percent_of_the_mean_size": 3.6, "mean_absolute_difference_in_changes_between_members_as_percent_of_their_mean_size": 19.2}, "CCSD(T) against ωB97M-V": {"on_each_member's_sign": {"agree": 4, "disagree": 0}, "on_each_pair's_order": {"agree": 6, "disagree": 0}, "mean_difference": -0.03, "mean_absolute_difference_as_percent_of_the_mean_size": 2.3, "mean_absolute_difference_in_changes_between_members_as_percent_of_their_mean_size": 11.2}}}, {"quantity": "the adiabatic electron affinity, in eV", "methods_and_checks": ["Single points in PySCF, in a triple-zeta basis with diffuse functions (quadruple zeta for CCSD(T)), on ωB97X-D3(BJ) structures, with a shared spin–orbit shift and, unless the value is vertical, zero-point energy. A member may never have been made. Each ion has the lowest form that any start reached. Other isomers weren't searched for, and may lie lower. The check that follows covers only the members that are marked as within it. On 36 measured adiabatic electron affinities of transition metals' compounds (mostly oxides and carbonyls, with only two halides), ωB97M-V is off by a mean of 0.20 eV (9.8%), which passes the limit of 12% that was set beforehand, as do its trends."], "members": [{"member": "VO", "note": "It's within the check. In the reference determinant of CCSD(T), VO⁻ is a mixture of spins (⟨S²⟩ is 2.18, against 2.00 for a pure triplet), which makes CCSD(T) and B2GP-PLYP-D3(BJ) less sure.", "ωB97M-V": 1.14, "PBE0-D3(BJ)": 0.93, "r²SCAN-D4": 0.85, "B2GP-PLYP-D3(BJ)": 0.96, "CCSD(T)": 1.2}, {"member": "VOF", "ωB97M-V": 1.51, "PBE0-D3(BJ)": 1.65, "r²SCAN-D4": 1.78, "B2GP-PLYP-D3(BJ)": 1.49, "CCSD(T)": 1.61}, {"member": "VOF2", "ωB97M-V": 2.28, "PBE0-D3(BJ)": 2.22, "r²SCAN-D4": 1.93, "B2GP-PLYP-D3(BJ)": 1.95, "CCSD(T)": 2.06}, {"member": "VOF3", "note": "CCSD(T) is unsure, since its triples move it by 0.72 eV for this value.", "ωB97M-V": 2.95, "PBE0-D3(BJ)": 2.74, "r²SCAN-D4": 2.25, "B2GP-PLYP-D3(BJ)": 2.34, "CCSD(T)": 2.62}], "agreement": {"margin": 0.05, "all methods": {"on_each_member's_sign": {"agree": 4, "disagree": 0}, "on_each_pair's_order": {"agree": 6, "disagree": 0}}, "PBE0-D3(BJ) against ωB97M-V": {"on_each_member's_sign": {"agree": 4, "disagree": 0}, "on_each_pair's_order": {"agree": 6, "disagree": 0}, "mean_difference": -0.085, "mean_absolute_difference_as_percent_of_the_mean_size": 7.9, "mean_absolute_difference_in_changes_between_members_as_percent_of_their_mean_size": 19.4}, "r²SCAN-D4 against ωB97M-V": {"on_each_member's_sign": {"agree": 4, "disagree": 0}, "on_each_pair's_order": {"agree": 6, "disagree": 0}, "mean_difference": -0.267, "mean_absolute_difference_as_percent_of_the_mean_size": 20.4, "mean_absolute_difference_in_changes_between_members_as_percent_of_their_mean_size": 47.9}, "B2GP-PLYP-D3(BJ) against ωB97M-V": {"on_each_member's_sign": {"agree": 4, "disagree": 0}, "on_each_pair's_order": {"agree": 6, "disagree": 0}, "mean_difference": -0.285, "mean_absolute_difference_as_percent_of_the_mean_size": 14.5, "mean_absolute_difference_in_changes_between_members_as_percent_of_their_mean_size": 31.0}, "CCSD(T) against ωB97M-V": {"on_each_member's_sign": {"agree": 4, "disagree": 0}, "on_each_pair's_order": {"agree": 6, "disagree": 0}, "mean_difference": -0.0975, "mean_absolute_difference_as_percent_of_the_mean_size": 9.0, "mean_absolute_difference_in_changes_between_members_as_percent_of_their_mean_size": 25.3}}}, {"quantity": "the peak of the total cross section for ionisation by electrons, in Å²", "methods_and_checks": ["The binary-encounter-Bethe (BEB) model, on PySCF's Hartree–Fock orbitals with its threshold moved to DFT's ionisation energy, or on G₀W₀'s levels from ωB97X-D3(BJ). Both have core potentials beyond Ne. On 1 measured peak cross section of a transition metal's compound, BEB on Hartree–Fock's levels is off by 0.30 Å² (2.0%), but that is too few to judge."], "members": [{"member": "VO", "BEB on Hartree–Fock's levels": 5.26, "BEB on G₀W₀'s levels": 6.26}, {"member": "VOF", "BEB on Hartree–Fock's levels": 6.04, "BEB on G₀W₀'s levels": 6.86}, {"member": "VOF2", "BEB on Hartree–Fock's levels": 5.86, "BEB on G₀W₀'s levels": 7.11}, {"member": "VOF3", "BEB on Hartree–Fock's levels": 6.65, "BEB on G₀W₀'s levels": 7.94}], "agreement": {"BEB on G₀W₀'s levels against BEB on Hartree–Fock's levels": {"on_each_member's_sign": {"agree": 4, "disagree": 0}, "on_each_pair's_order": {"agree": 5, "disagree": 1}, "mean_difference": 1.09, "mean_absolute_difference_as_percent_of_the_mean_size": 18.3, "mean_absolute_difference_in_changes_between_members_as_percent_of_their_mean_size": 38.2}}}, {"quantity": "the mean static electronic polarisability, in Å³", "methods_and_checks": ["ωB97M-V without its VV10 term, in PySCF, with all electrons in x2c-TZVPPall and diffuse functions. The polarisability is the electronic part alone, from the dipole in small static fields. The check that follows covers only the members that are marked as within it. On 16 measured polarisabilities (of hydrides, halides, three metallocenes and OsO4), ωB97M-V is off by a mean of 0.31 Å³ (3.6%), which passes the limit of 6% that was set beforehand, as do its trends."], "members": [{"member": "VO", "ωB97M-V": 13.0}, {"member": "VOF", "ωB97M-V": 4.55}, {"member": "VOF2", "ωB97M-V": 4.86}, {"member": "VOF3", "ωB97M-V": 5.27}]}]}